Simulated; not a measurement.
{"subject": "A step of wet etching: the Si–N bond of Si(CH₃)₂(NH₂)–NHSiH₃, attacked in water by HF with H₃PO₄, with 3 further water molecules", "context": "The cluster is a free molecule that stands for one site of SiCN, with no lattice to hold it. The etchant is met in hot phosphoric acid with a fluoride. Clusters and etchants are crossed systematically, so this needn't be a workable etch, and one step's rate isn't a film's etch rate.", "cluster_smiles": "C[Si:1](C)(N)[NH:2][SiH3]", "etchant_smiles": "[FH:3].OP(O)(O)=O", "numbered_atoms": "1 is the centre, 2 leaves it, and 3 or an atom like it attacks. Protons on N, O, S and halogens are free to move, so the names are of the starting forms.", "total_charge": 0, "method": {"search": "A learned potential (OrbMol-v2), with a correction for the solvent that we fitted to DFT, searched at random for the complexes, intermediates and saddles, with protons passing directly or by way of the other molecules. It kept only paths on which the named etchant breaks the named bond, though a water may bind the centre too, and which leave the cluster's other bonds whole. So an attack by another of the molecules, on another bond or on a capping group may be faster. Most of that search ran on a quicker network that we taught to copy the potential, which then refined the lowest. All structures are closed shells, so no path by way of radicals, or of the solid's own electrons and holes, was searched.", "structures_and_vibrations": "B3LYP-D4 in PySCF, in a C-PCM continuum of water with SMD's radii (but at least 2 Å for metals), then converged the lowest candidates, followed each saddle downhill to both its ends by relaxations in short steps, and gave the vibrations, by differences of its forces. Its basis is def2-SVP on H to F, and def2-TZVP on heavier atoms without the main groups' f functions, with diffuse functions on N, chalcogens and halogens. Every structure, vibration and energy here is from DFT or beyond. ", "energies": "Final energies are single points by PySCF, in the def2-TZVPD basis with density fitting, in SMD's continuum of water at 25 °C, with SMD18's radii for Br and I and at least 2 Å for each metal. Elements past Kr have def2's scalar-relativistic core potentials, and there is no other relativity, no spin–orbit coupling and no counterpoise correction. The second continuum is C-PCM, with 1.2 times the van der Waals radii (1.32 Å for H, and at least 2.4 Å for metals) and no surface tensions. The values in a vacuum are on the same structures. There most ions with two or more negative charges don't bind their last electrons, which only the basis holds in. CCSD(T) is a composite estimate of its basis limit in a vacuum, with ωB97M-V's solvation energy added: Hartree–Fock in quadruple zeta, MP2's correlation extrapolated from triple and quadruple zeta (both by PySCF), and Psi4's DLPNO-CCSD(T) less its local MP2 in triple zeta, with its normal cut-offs, but for a tight one on pairs and looser ones on triples. The bases are jun-cc-pV(n+d)Z for H, B to F and Al to Cl, cc-pwCVnZ for the d block, and aug-cc-pwCVnZ less its highest diffuse shell for the heavier p block, with core potentials from Cu on. The d block's outer cores and the heavier p block's d shells are correlated, and other cores are frozen. On 14 small reactions of ours, the local approximation was 0.014 eV (0.6% of their mean size) from canonical CCSD(T) on average, and at most 0.04 eV (3%), and bound every complex a little too weakly.", "charges_and_bond_orders": "Charges, Wiberg's bond orders (both in intrinsic atomic orbitals) and frontier levels are ωB97M-V's in SMD. Atoms are numbered by their lines in that point's own structure, and angles are in degrees.", "free_energies": "A free energy adds to each method's energy the zero-point and thermal terms of a rigid rotor and harmonic oscillator, with Grimme's free-rotor entropy for soft modes, at 1 mol/L. Each state is the lowest arrangement that was found for it, with no symmetry number or entropy of conformers, so values are for one bond. Changes of conformer and of hydrogen bonds, the moves of protons away from an intermediate's centre or within the reactants' and products' complexes, and a metal's uptake of water are all taken to be fast.", "barriers_and_rates": "The barrier is the largest rise in free energy along the path, from the separate reactants, their complex, or any intermediate that is reached before that rise's top. B3LYP-D4, with estimated thermal terms, judges which minima off the path are so reached. But where such a minimum seemed deep enough to raise the barrier, and its way in lay within about 30 kJ/mol of that top, ωB97M-V at 25 °C settles it for all methods. Every method's barrier is along the path that is lowest by ωB97M-V, which needn't be its own lowest. Rates are Eyring's, with no tunnelling or recrossing. The continuum is that of pure water at 25 °C at every temperature, which is a rough stand-in for a hot or concentrated bath, and its own entropy is counted in the energy. Bringing molecules together costs a gas's entropy here, so a barrier from the separate reactants probably grows too fast with temperature, by roughly 15 kJ/mol in 100 K, and these rates give no reliable activation energy."}, "known_errors": "These calculations missed their check against measurements, in every method. On 31 measured rates of molecules in water, ωB97M-V's barriers are 13 kJ/mol (17%) off on average, which is over a hundredfold in rate. It orders 49 of 53 clearly different pairs of molecules' rates rightly, but its differences are about as far off as the measured ones are large. Against 19 etch rates of Si, Ge and their compounds, each taken as one site's barrier, it's 27 kJ/mol (30%) off, and orders only 16 of 21 clear pairs rightly, so it doesn't predict selectivities. Its 22 activation energies are 30 kJ/mol (51%) too low on average. No molecule tested an oxidation, fluoride's attack on Si, or any bond of Si or Ge but Si–O, and nothing tested HfO₂, ZrO₂, a low-k film or any III–V compound but AlN. For Si–N bonds, ωB97M-V's barriers are 38 kJ/mol (40%) too low on average against six etch rates of silicon nitride, and they wrongly make it faster than silica in dilute HF. In our own tests, three new searches in place of the one, with an earlier and less thorough way of following them up, moved 102 barriers by 4 kJ/mol (6%) on average, 13 of them by over 10, and by at most 26. Converging and vibrating the structures again in a triple-zeta basis on every atom moved 21 smaller cases' barriers by 1.2 kJ/mol (1.4%) on average, and by at most 4. The forces leave out the grid's response. Adding it, on a finer grid, moved 34 structures' free energies by 0.3 kJ/mol on average (0.4% of a typical barrier), and by at most 3.", "separate_reactants": {"about": "The zero of every level is the cluster alone at 1 mol/L, and the etchant together with its waters at 1 mol/L, each in the continuum. That leaves out the coming together of HF and H₃PO₄ from a dilute bath, whose free energy is +3 kJ/mol by ωB97M-V at 1 mol/L, from three waters round each.", "cluster": {"centre": "Si2", "centre's_charge": 1.62, "centre's_neighbours": [{"atoms": "Si2–N5", "group": "NH(Si), which leaves", "length_ang": 1.748, "bond_order": 0.73, "charge": -1.2, "hydrogen_bonds_accepted": 0}, {"atoms": "Si2–C1", "group": "CH₃", "length_ang": 1.865, "bond_order": 0.81, "charge": -0.91, "angle_from_the_leaving_atom": 110}, {"atoms": "Si2–C3", "group": "CH₃", "length_ang": 1.864, "bond_order": 0.81, "charge": -0.91, "angle_from_the_leaving_atom": 109}, {"atoms": "Si2–N4", "group": "NH₂", "length_ang": 1.728, "bond_order": 0.83, "charge": -1.04, "hydrogen_bonds_accepted": 0, "angle_from_the_leaving_atom": 109}], "highest_filled_eV": -9.219, "lowest_empty_eV": 0.959, "imaginary_modes_counted_as_real_per_cm": ["16i"]}, "etchant_with_its_waters": {"molecules": "H₃PO₄ + HF + 3 H₂O", "highest_filled_eV": -11.449}}, "mechanism": "associative: the centre takes a new group, and the bond breaks afterwards", "lowest_path_found": [{"point": "the reactants' complex", "molecules": "Si₂C₂H₁₃N₂⁺ + H₃PO₄ + F⁻ + 3 H₂O", "free_energy_at_25_C_kJ_per_mol": {"ωB97M-V": -25.4, "PBE0-D3(BJ)": -34.1, "r²SCAN-D4": -33.7, "LC-ωPBE-D3(BJ)": -32.8, "ωB97M-V in C-PCM": -14.2}, "energy_without_thermal_terms_by_ωB97M-V_kJ_per_mol": -95.0, "centre": "Si2", "centre's_charge": 1.61, "centre's_neighbours": [{"atoms": "Si2–N5", "group": "NH(Si), which leaves", "length_ang": 1.71, "bond_order": 0.86, "charge": -1.18, "hydrogen_bonds_accepted": 0}, {"atoms": "Si2–C1", "group": "CH₃", "length_ang": 1.847, "bond_order": 0.88, "charge": -0.91, "angle_from_the_leaving_atom": 112}, {"atoms": "Si2–C3", "group": "CH₃", "length_ang": 1.847, "bond_order": 0.87, "charge": -0.9, "angle_from_the_leaving_atom": 113}, {"atoms": "Si2–N4", "group": "NH₃", "length_ang": 1.857, "bond_order": 0.57, "charge": -0.79, "hydrogen_bonds_accepted": 0, "angle_from_the_leaving_atom": 106}]}, {"point": "saddle 1", "what": "Between the two ends of its descents, Si2–F7 forms and H28 moves from F7 to O12.", "unstable_mode_per_cm": "207i", "that_mode_mostly_changes": ["F7–H28", "O12–H28", "Si2–F7"], "free_energy_at_25_C_kJ_per_mol": {"ωB97M-V": 3.8, "PBE0-D3(BJ)": 4.0, "r²SCAN-D4": -1.4, "LC-ωPBE-D3(BJ)": 0.8, "ωB97M-V in C-PCM": 17.3}, "energy_without_thermal_terms_by_ωB97M-V_kJ_per_mol": -67.2, "centre": "Si2", "centre's_charge": 1.59, "centre's_neighbours": [{"atoms": "Si2–N5", "group": "NH(Si), which leaves", "length_ang": 1.75, "bond_order": 0.78, "charge": -1.14, "hydrogen_bonds_accepted": 1}, {"atoms": "Si2–C1", "group": "CH₃", "length_ang": 1.852, "bond_order": 0.86, "charge": -0.9, "angle_from_the_leaving_atom": 118}, {"atoms": "Si2–C3", "group": "CH₃", "length_ang": 1.852, "bond_order": 0.87, "charge": -0.9, "angle_from_the_leaving_atom": 119}, {"atoms": "Si2–N4", "group": "NH₃", "length_ang": 1.916, "bond_order": 0.52, "charge": -0.76, "hydrogen_bonds_accepted": 0, "angle_from_the_leaving_atom": 96}, {"atoms": "Si2–F7", "group": "F", "length_ang": 2.394, "bond_order": 0.14, "charge": -0.59, "hydrogen_bonds_accepted": 1, "angle_from_the_leaving_atom": 78}], "other_changing_bonds": [{"atoms": "F7–H28", "length_ang": 1.15, "bond_order": 0.39}, {"atoms": "O12–H28", "length_ang": 1.195, "bond_order": 0.43}]}, {"point": "intermediate 1", "what": "an adduct", "molecules": "Si₂C₂H₁₃N₂F + H₃PO₄ + 3 H₂O", "free_energy_at_25_C_kJ_per_mol": {"ωB97M-V": -22.0, "PBE0-D3(BJ)": -21.1, "r²SCAN-D4": -23.8, "LC-ωPBE-D3(BJ)": -22.8, "ωB97M-V in C-PCM": -11.3}, "energy_without_thermal_terms_by_ωB97M-V_kJ_per_mol": -99.7, "centre": "Si2", "centre's_charge": 1.62, "centre's_neighbours": [{"atoms": "Si2–N5", "group": "NH(Si), which leaves", "length_ang": 1.766, "bond_order": 0.74, "charge": -1.15, "hydrogen_bonds_accepted": 1}, {"atoms": "Si2–C1", "group": "CH₃", "length_ang": 1.877, "bond_order": 0.82, "charge": -0.9, "angle_from_the_leaving_atom": 118}, {"atoms": "Si2–C3", "group": "CH₃", "length_ang": 1.875, "bond_order": 0.82, "charge": -0.9, "angle_from_the_leaving_atom": 120}, {"atoms": "Si2–N4", "group": "NH₃", "length_ang": 2.117, "bond_order": 0.35, "charge": -0.77, "hydrogen_bonds_accepted": 0, "angle_from_the_leaving_atom": 89}, {"atoms": "Si2–F7", "group": "F", "length_ang": 1.785, "bond_order": 0.43, "charge": -0.61, "hydrogen_bonds_accepted": 1, "angle_from_the_leaving_atom": 90}]}, {"point": "saddle 2", "what": "Between the two ends of its descents, H24 moves from O8 to N5.", "unstable_mode_per_cm": "496i", "that_mode_mostly_changes": ["N5–H24", "O8–H24"], "free_energy_at_25_C_kJ_per_mol": {"ωB97M-V": -23.9, "PBE0-D3(BJ)": -25.1, "r²SCAN-D4": -31.4, "LC-ωPBE-D3(BJ)": -27.0, "ωB97M-V in C-PCM": -13.5}, "energy_without_thermal_terms_by_ωB97M-V_kJ_per_mol": -97.6, "note": "By ωB97M-V, with the thermal terms, it lies under a neighbouring minimum, and so is no barrier from that side.", "centre": "Si2", "centre's_charge": 1.61, "centre's_neighbours": [{"atoms": "Si2–N5", "group": "NH(Si), which leaves", "length_ang": 1.807, "bond_order": 0.68, "charge": -1.08, "hydrogen_bonds_accepted": 1}, {"atoms": "Si2–C1", "group": "CH₃", "length_ang": 1.869, "bond_order": 0.84, "charge": -0.89, "angle_from_the_leaving_atom": 118}, {"atoms": "Si2–C3", "group": "CH₃", "length_ang": 1.869, "bond_order": 0.84, "charge": -0.89, "angle_from_the_leaving_atom": 120}, {"atoms": "Si2–N4", "group": "NH₃", "length_ang": 2.066, "bond_order": 0.39, "charge": -0.77, "hydrogen_bonds_accepted": 0, "angle_from_the_leaving_atom": 88}, {"atoms": "Si2–F7", "group": "F", "length_ang": 1.792, "bond_order": 0.42, "charge": -0.61, "hydrogen_bonds_accepted": 1, "angle_from_the_leaving_atom": 86}], "other_changing_bonds": [{"atoms": "N5–H24", "length_ang": 1.412, "bond_order": 0.31}, {"atoms": "O8–H24", "length_ang": 1.125, "bond_order": 0.51}]}, {"point": "intermediate 2", "what": "an adduct", "molecules": "Si₂C₂H₁₄N₂F⁺ + H₂PO₄⁻ + 3 H₂O", "free_energy_at_25_C_kJ_per_mol": {"ωB97M-V": -44.9, "PBE0-D3(BJ)": -42.0, "r²SCAN-D4": -47.0, "LC-ωPBE-D3(BJ)": -45.4, "ωB97M-V in C-PCM": -27.8}, "energy_without_thermal_terms_by_ωB97M-V_kJ_per_mol": -131.1, "centre": "Si2", "centre's_charge": 1.64, "centre's_neighbours": [{"atoms": "Si2–N5", "group": "NH₂(Si), which leaves", "length_ang": 2.004, "bond_order": 0.44, "charge": -0.94, "hydrogen_bonds_accepted": 0}, {"atoms": "Si2–C1", "group": "CH₃", "length_ang": 1.861, "bond_order": 0.85, "charge": -0.9, "angle_from_the_leaving_atom": 95}, {"atoms": "Si2–C3", "group": "CH₃", "length_ang": 1.861, "bond_order": 0.85, "charge": -0.9, "angle_from_the_leaving_atom": 93}, {"atoms": "Si2–N4", "group": "NH₃", "length_ang": 2.005, "bond_order": 0.44, "charge": -0.76, "hydrogen_bonds_accepted": 0, "angle_from_the_leaving_atom": 168}, {"atoms": "Si2–F7", "group": "F", "length_ang": 1.676, "bond_order": 0.56, "charge": -0.57, "hydrogen_bonds_accepted": 1, "angle_from_the_leaving_atom": 84}]}, {"point": "saddle 3", "what": "Between the two ends of its descents, Si2–N5 breaks.", "unstable_mode_per_cm": "24, which isn't imaginary", "that_mode_mostly_changes": ["Si2–N5"], "free_energy_at_25_C_kJ_per_mol": {"ωB97M-V": -29.8, "PBE0-D3(BJ)": -25.4, "r²SCAN-D4": -28.2, "LC-ωPBE-D3(BJ)": -27.3, "ωB97M-V in C-PCM": -14.3}, "energy_without_thermal_terms_by_ωB97M-V_kJ_per_mol": -108.3, "centre": "Si2", "centre's_charge": 1.71, "centre's_neighbours": [{"atoms": "Si2–N5", "group": "NH₂(Si), which leaves", "length_ang": 2.634, "bond_order": 0.14, "charge": -1.0, "hydrogen_bonds_accepted": 0}, {"atoms": "Si2–C1", "group": "CH₃", "length_ang": 1.848, "bond_order": 0.87, "charge": -0.9, "angle_from_the_leaving_atom": 82}, {"atoms": "Si2–C3", "group": "CH₃", "length_ang": 1.849, "bond_order": 0.87, "charge": -0.9, "angle_from_the_leaving_atom": 82}, {"atoms": "Si2–N4", "group": "NH₃", "length_ang": 1.844, "bond_order": 0.61, "charge": -0.78, "hydrogen_bonds_accepted": 0, "angle_from_the_leaving_atom": 77}, {"atoms": "Si2–F7", "group": "F", "length_ang": 1.661, "bond_order": 0.58, "charge": -0.61, "hydrogen_bonds_accepted": 0, "angle_from_the_leaving_atom": 170}]}, {"point": "the products' complex", "molecules": "SiC₂H₉NF⁺ + H₂PO₄⁻ + SiH₅N + 3 H₂O", "free_energy_at_25_C_kJ_per_mol": {"ωB97M-V": -52.2, "PBE0-D3(BJ)": -54.3, "r²SCAN-D4": -58.2, "LC-ωPBE-D3(BJ)": -52.7, "ωB97M-V in C-PCM": -40.9}, "energy_without_thermal_terms_by_ωB97M-V_kJ_per_mol": -120.4, "centre": "Si2", "centre's_charge": 1.75, "centre's_neighbours": [{"atoms": "Si2–N5", "group": "NH₂(Si), which leaves", "length_ang": 5.841, "bond_order": 0, "charge": -0.99, "hydrogen_bonds_accepted": 1}, {"atoms": "Si2–C1", "group": "CH₃", "length_ang": 1.835, "bond_order": 0.87, "charge": -0.92}, {"atoms": "Si2–C3", "group": "CH₃", "length_ang": 1.836, "bond_order": 0.87, "charge": -0.92}, {"atoms": "Si2–N4", "group": "NH₃", "length_ang": 1.821, "bond_order": 0.62, "charge": -0.81, "hydrogen_bonds_accepted": 0}, {"atoms": "Si2–F7", "group": "F", "length_ang": 1.631, "bond_order": 0.63, "charge": -0.58, "hydrogen_bonds_accepted": 0}], "imaginary_modes_counted_as_real_per_cm": ["39i"]}], "barrier": {"at_25_C_kJ_per_mol": {"ωB97M-V": 29.2, "PBE0-D3(BJ)": 38.1, "r²SCAN-D4": 32.4, "LC-ωPBE-D3(BJ)": 33.6, "ωB97M-V in C-PCM": 31.4}, "range_over_the_methods_kJ_per_mol": 8.9, "that_range_as_percent_of_ωB97M-V's_barrier": 30, "by_ωB97M-V_it_runs": "from the reactants' complex to saddle 1", "its_parts_by_ωB97M-V_kJ_per_mol": {"energy_in_a_vacuum": 135.3, "the_continuum": -107.4, "zero_point_energy": -0.8, "thermal_enthalpy": -2.4, "minus_T_times_entropy": 4.6}, "the_same_rise_by_the_structures'_B3LYP-D4_kJ_per_mol": 40.5}, "rates": [{"celsius": 25, "barrier_by_ωB97M-V_kJ_per_mol": 29.2, "log10_of_the_rate_per_second_with_1_mol_per_L_of_etchant_with_its_parts_together": {"ωB97M-V": 7.7, "PBE0-D3(BJ)": 6.1, "r²SCAN-D4": 7.1, "LC-ωPBE-D3(BJ)": 6.9, "ωB97M-V in C-PCM": 7.3}}, {"celsius": 80, "barrier_by_ωB97M-V_kJ_per_mol": 29.6, "log10_of_the_rate_per_second_with_1_mol_per_L_of_etchant_with_its_parts_together": {"ωB97M-V": 8.5, "PBE0-D3(BJ)": 7.2, "r²SCAN-D4": 8.0, "LC-ωPBE-D3(BJ)": 7.8, "ωB97M-V in C-PCM": 8.2}}, {"celsius": 160, "barrier_by_ωB97M-V_kJ_per_mol": 31.3, "log10_of_the_rate_per_second_with_1_mol_per_L_of_etchant_with_its_parts_together": {"ωB97M-V": 9.2, "PBE0-D3(BJ)": 8.2, "r²SCAN-D4": 8.9, "LC-ωPBE-D3(BJ)": 8.8, "ωB97M-V in C-PCM": 7.6}}], "ways_into_side_wells": [{"from": "the reactants' complex", "to": "an adduct", "point": "saddle 4", "what": "Between the two ends of its descents, Si2–O8 forms.", "unstable_mode_per_cm": "91i", "that_mode_mostly_changes": ["Si2–O8"], "free_energy_at_25_C_kJ_per_mol": {"ωB97M-V": 2.6, "PBE0-D3(BJ)": 4.3, "r²SCAN-D4": 2.6, "LC-ωPBE-D3(BJ)": -1.2, "ωB97M-V in C-PCM": 17.0}, "energy_without_thermal_terms_by_ωB97M-V_kJ_per_mol": -69.7, "centre": "Si2", "centre's_charge": 1.57, "centre's_neighbours": [{"atoms": "Si2–N5", "group": "NH(Si), which leaves", "length_ang": 1.731, "bond_order": 0.81, "charge": -1.16, "hydrogen_bonds_accepted": 0}, {"atoms": "Si2–C1", "group": "CH₃", "length_ang": 1.861, "bond_order": 0.86, "charge": -0.88, "angle_from_the_leaving_atom": 117}, {"atoms": "Si2–C3", "group": "CH₃", "length_ang": 1.862, "bond_order": 0.85, "charge": -0.89, "angle_from_the_leaving_atom": 121}, {"atoms": "Si2–N4", "group": "NH₃", "length_ang": 1.958, "bond_order": 0.47, "charge": -0.76, "hydrogen_bonds_accepted": 0, "angle_from_the_leaving_atom": 94}, {"atoms": "Si2–O8", "group": "O(P)", "length_ang": 2.317, "bond_order": 0.21, "charge": -1.0, "hydrogen_bonds_accepted": 1, "angle_from_the_leaving_atom": 84}]}, {"from": "an adduct", "to": "an adduct", "point": "saddle 5", "what": "Between the two ends of its descents, H29 moves from O14 to N5.", "unstable_mode_per_cm": "510i", "that_mode_mostly_changes": ["N5–H29", "O14–H29"], "free_energy_at_25_C_kJ_per_mol": {"ωB97M-V": 10.8, "PBE0-D3(BJ)": 4.3, "r²SCAN-D4": 2.1, "LC-ωPBE-D3(BJ)": 0.8, "ωB97M-V in C-PCM": 32.0}, "energy_without_thermal_terms_by_ωB97M-V_kJ_per_mol": -61.3, "centre": "Si2", "centre's_charge": 1.57, "centre's_neighbours": [{"atoms": "Si2–N5", "group": "NH(Si), which leaves", "length_ang": 1.808, "bond_order": 0.68, "charge": -1.07, "hydrogen_bonds_accepted": 1}, {"atoms": "Si2–C1", "group": "CH₃", "length_ang": 1.873, "bond_order": 0.85, "charge": -0.88, "angle_from_the_leaving_atom": 119}, {"atoms": "Si2–C3", "group": "CH₃", "length_ang": 1.868, "bond_order": 0.85, "charge": -0.88, "angle_from_the_leaving_atom": 118}, {"atoms": "Si2–N4", "group": "NH₃", "length_ang": 2.15, "bond_order": 0.34, "charge": -0.77, "hydrogen_bonds_accepted": 0, "angle_from_the_leaving_atom": 86}, {"atoms": "Si2–O8", "group": "O(P)", "length_ang": 1.813, "bond_order": 0.49, "charge": -0.98, "hydrogen_bonds_accepted": 0, "angle_from_the_leaving_atom": 89}], "other_changing_bonds": [{"atoms": "N5–H29", "length_ang": 1.409, "bond_order": 0.33}, {"atoms": "O14–H29", "length_ang": 1.134, "bond_order": 0.51}]}], "net_reaction": {"about": "That bond's reaction with the neutral reagent, between separate molecules in the continuum with no explicit water, each at 1 mol/L but for water, which is pure. Against eight measured equilibria, ωB97M-V's net reactions are 28 kJ/mol (109%) too favourable for the four in which HF replaces a borate's OH, and 6 (47%) off on average for the rest. Against the NBS tables (Wagman et al., J. Phys. Chem. Ref. Data 11, Suppl. 2, 1982), ωB97M-V in SMD hydrates a lone HF 14 kJ/mol (43%) too weakly, and a water 4 kJ/mol (16%) too strongly, which by itself makes the side with HF too high.", "smiles": "C[Si](C)(N)N[SiH3] + F >> C[Si](C)(N)F + N[SiH3]", "free_energy_at_25_C_kJ_per_mol": {"ωB97M-V": -88.2, "PBE0-D3(BJ)": -82.3, "r²SCAN-D4": -91.3, "LC-ωPBE-D3(BJ)": -82.8, "CCSD(T)": -85.4, "ωB97M-V in C-PCM": -88.5}, "energy_without_thermal_terms_by_ωB97M-V_kJ_per_mol": -84.2}, "other_saddles_or_held_points": {"about": "These are the structures' own B3LYP-D4 energies, with no thermal terms, above the reactants' complex. None is on the paths above.", "list": [{"between": ["intermediate 2", "an adduct"], "is_a_saddle": true, "energy_kJ_per_mol": 41.6, "changing_bonds_ang": ["Si–O 2.61"]}, {"between": ["an adduct", "an adduct"], "is_a_saddle": true, "energy_kJ_per_mol": 42.9, "changing_bonds_ang": ["Si–F 2.42"]}, {"between": ["the reactants' complex", "intermediate 2"], "is_a_saddle": true, "energy_kJ_per_mol": 46.5, "changing_bonds_ang": ["Si–F 2.34", "F–H 1.18", "O–H 1.02", "O–H 1.16"]}]}, "starts_in_the_search": 10519, "doubts": ["Some of these results are doubtful; see the notes after them."], "series": ["Si–NHSiH₃, with NH₂ or CH₃ on the centre, in which what changes is the number of CH₃ groups on the centre", "Si(CH₃)₂(NH₂)–NHSiH₃ with each etchant"], "structures_ang": {"the separate cluster": ["C 0.897 -0.432 -1.919", "Si -0.226 0.006 -0.495", "C -1.504 1.267 -0.995", "N -1.025 -1.435 0.025", "N 0.718 0.642 0.831", "Si 0.964 -0.075 2.375", "H 0.323 -0.764 -2.800", "H 1.501 0.442 -2.215", "H 1.592 -1.239 -1.634", "H -2.058 0.946 -1.892", "H -2.231 1.432 -0.182", "H -1.025 2.236 -1.218", "H -0.502 -2.303 0.130", "H -1.777 -1.390 0.711", "H 1.195 1.532 0.678", "H 1.566 -1.434 2.292", "H 1.887 0.795 3.150", "H -0.295 -0.225 3.157"], "the reactants' complex": ["C -3.285 -1.901 0.797", "Si -1.764 -1.138 0.078", "C -1.220 -1.788 -1.563", "N -0.393 -1.642 1.224", "N -1.820 0.569 0.143", "Si -2.884 1.640 0.991", "F 2.664 -0.884 -1.940", "O 1.948 -0.201 0.262", "P 1.860 1.340 0.531", "O 0.858 1.948 -0.528", "O 3.280 1.962 0.265", "O 1.401 1.654 1.907", "O 1.102 0.987 -2.917", "O 4.517 0.973 -1.789", "O -0.206 0.084 3.474", "H -4.167 -1.659 0.183", "H -3.469 -1.544 1.823", "H -3.179 -2.997 0.829", "H -1.034 -2.873 -1.514", "H -0.292 -1.291 -1.887", "H -1.995 -1.602 -2.324", "H 0.525 -1.335 0.852", "H -0.340 -2.655 1.384", "H -1.011 1.048 -0.268", "H -2.592 1.732 2.448", "H -4.286 1.178 0.850", "H -2.737 2.995 0.405", "H 2.261 -0.527 -0.707", "H -0.466 -1.165 2.152", "H 0.964 1.626 -1.492", "H 3.794 1.603 -0.541", "H 1.609 1.558 -3.514", "H 1.706 0.230 -2.696", "H 3.926 0.189 -1.939", "H 5.383 0.607 -1.552", "H 0.358 0.688 2.931", "H -1.016 0.588 3.644"], "saddle 1": ["C -1.273 -1.572 -0.820", "Si -1.529 -1.306 0.994", "C -3.204 -1.623 1.719", "N -0.684 -2.918 1.594", "N -0.453 -0.201 1.819", "Si -0.972 1.115 2.864", "F -2.452 0.821 0.402", "O 1.034 1.180 -0.068", "P 0.331 2.006 -1.245", "O 1.163 3.212 -1.533", "O 0.250 1.029 -2.485", "O -1.117 2.293 -0.843", "O 3.385 2.928 -3.089", "O 2.603 0.295 -3.330", "O 2.979 -0.743 -0.786", "H -0.197 -1.569 -1.056", "H -1.767 -0.808 -1.431", "H -1.679 -2.559 -1.098", "H -3.921 -0.827 1.485", "H -3.135 -1.727 2.814", "H -3.590 -2.573 1.313", "H -1.145 -3.755 1.214", "H 0.303 -2.984 1.314", "H 0.442 0.656 0.556", "H -2.357 0.921 3.346", "H -0.049 1.109 4.027", "H -0.863 2.430 2.195", "H -1.792 1.527 -0.222", "H 4.165 3.083 -2.536", "H -0.703 -3.017 2.617", "H 1.149 0.728 -2.856", "H 2.609 3.091 -2.494", "H 2.358 -0.064 -0.445", "H 3.028 1.187 -3.306", "H 2.893 -0.141 -2.494", "H 3.821 -0.556 -0.344", "H 0.370 -0.668 2.210"], "intermediate 1": ["C -1.511 -1.968 -1.316", "Si -1.618 -1.129 0.359", "C -3.012 -1.509 1.554", "N -0.629 -2.824 1.151", "N -0.247 -0.143 0.873", "Si 0.723 -0.220 2.314", "F -2.427 0.318 -0.304", "O -0.021 2.729 -0.447", "P -0.282 2.681 -1.995", "O -0.277 3.978 -2.708", "O 0.800 1.727 -2.628", "O -1.698 1.998 -2.105", "O 2.352 3.197 0.381", "O 1.566 -0.336 -1.238", "O 3.714 0.901 -0.046", "H -0.532 -2.446 -1.478", "H -1.688 -1.261 -2.139", "H -2.277 -2.760 -1.382", "H -3.878 -0.848 1.406", "H -2.664 -1.390 2.594", "H -3.350 -2.552 1.443", "H 0.329 -2.943 0.809", "H -0.595 -2.893 2.173", "H -0.390 0.834 0.598", "H 1.765 -1.271 2.193", "H 1.376 1.096 2.494", "H -0.076 -0.538 3.527", "H -1.933 1.313 -1.415", "H 0.940 2.933 -0.142", "H -1.144 -3.654 0.843", "H 1.054 0.896 -2.109", "H 2.768 3.909 -0.129", "H 2.907 2.388 0.213", "H 1.539 -1.203 -1.671", "H 0.920 -0.380 -0.477", "H 4.455 0.997 -0.663", "H 3.040 0.371 -0.532"], "saddle 2": ["C -1.279 -1.477 -1.053", "Si -1.719 -1.059 0.714", "C -3.285 -1.694 1.513", "N -0.768 -2.798 1.297", "N -0.513 -0.156 1.711", "Si -1.064 1.053 2.890", "F -2.414 0.543 0.311", "O 0.988 1.122 0.115", "P 0.512 2.044 -1.048", "O 1.360 3.258 -1.195", "O 0.439 1.179 -2.362", "O -0.989 2.453 -0.779", "O 2.871 -0.875 -0.499", "O 2.775 0.282 -3.014", "O 3.744 2.822 -2.511", "H -0.185 -1.483 -1.186", "H -1.708 -0.769 -1.774", "H -1.642 -2.489 -1.298", "H -4.138 -1.017 1.361", "H -3.139 -1.824 2.598", "H -3.545 -2.682 1.099", "H -1.214 -3.615 0.868", "H 0.219 -2.833 1.020", "H 0.292 0.557 0.795", "H -0.070 1.060 3.988", "H -1.114 2.387 2.257", "H -2.399 0.708 3.428", "H -1.586 1.739 -0.428", "H 3.682 -0.737 0.013", "H -0.795 -2.955 2.310", "H 1.338 0.794 -2.667", "H 2.255 -0.176 -0.192", "H 2.903 3.070 -2.055", "H 3.254 1.142 -2.914", "H 2.965 -0.208 -2.179", "H 3.789 3.397 -3.290", "H 0.182 -0.763 2.155"], "intermediate 2": ["C 3.508 -1.131 -1.279", "Si 1.988 -0.123 -0.905", "C 0.449 -0.208 -1.947", "N 2.697 1.440 -1.940", "N 1.262 -1.402 0.457", "Si 2.140 -1.636 2.009", "F 2.034 0.952 0.380", "O -2.440 1.429 2.673", "P -1.447 1.107 1.594", "O -0.073 1.830 1.993", "O -1.820 1.859 0.233", "O -1.200 -0.358 1.314", "O -2.729 -1.636 -0.518", "O -4.058 0.797 -0.704", "O -5.025 1.041 1.891", "H 3.376 -2.199 -1.055", "H 3.777 -1.029 -2.342", "H 4.361 -0.762 -0.686", "H 0.002 -1.213 -1.928", "H 0.652 0.065 -2.993", "H -0.299 0.497 -1.550", "H 2.055 2.240 -1.920", "H 3.592 1.779 -1.572", "H 1.122 -2.303 -0.015", "H 3.592 -1.583 1.742", "H 1.725 -0.552 2.917", "H 1.765 -2.957 2.559", "H 2.853 1.214 -2.928", "H -5.523 1.856 2.057", "H 0.302 -1.060 0.703", "H -2.664 1.504 -0.190", "H -2.171 -1.772 -1.299", "H -2.132 -1.204 0.147", "H -3.711 -0.126 -0.733", "H -4.539 0.857 0.156", "H -4.113 1.218 2.239", "H 0.691 1.568 1.440"], "saddle 3": ["C 0.779 0.765 2.842", "Si -0.978 0.217 2.680", "C -2.427 1.361 2.782", "N -1.219 -1.204 1.529", "N -0.724 1.320 0.302", "Si -2.043 1.327 -0.845", "F -1.162 -0.719 4.040", "O 1.974 0.353 -0.542", "P 2.083 -1.142 -0.473", "O 0.832 -1.902 -0.103", "O 2.687 -1.736 -1.826", "O 3.253 -1.470 0.576", "O 1.176 -0.951 -3.880", "O 1.437 1.557 -2.902", "O -0.890 -2.117 -2.301", "H 1.012 0.875 3.913", "H 0.981 1.718 2.337", "H 1.455 0.002 2.426", "H -2.166 2.376 2.451", "H -3.260 0.999 2.157", "H -2.784 1.410 3.823", "H -2.014 -1.077 0.890", "H -0.378 -1.409 0.913", "H -0.492 2.261 0.630", "H -2.778 0.041 -0.732", "H -1.605 1.483 -2.254", "H -2.953 2.437 -0.481", "H 3.306 -2.407 0.831", "H 1.479 -1.086 -4.790", "H -1.411 -2.067 2.053", "H 2.148 -1.511 -2.641", "H 1.253 0.023 -3.695", "H -0.348 -2.083 -1.482", "H 2.238 2.015 -3.196", "H 1.669 1.171 -2.016", "H -0.289 -1.740 -2.974", "H 0.158 0.909 -0.040"], "the products' complex": ["C 2.709 1.362 0.052", "Si 1.243 2.314 -0.506", "C 0.350 1.781 -2.020", "N 0.079 2.514 0.880", "N 1.877 -3.465 0.053", "Si 1.431 -2.966 -1.571", "F 1.702 3.864 -0.726", "O 1.402 -1.566 1.891", "P -0.040 -0.905 1.815", "O 0.009 0.386 2.596", "O -0.152 -0.569 0.251", "O -1.112 -1.890 2.211", "O -2.594 2.610 0.001", "O -3.648 -1.541 1.453", "O -2.653 -0.075 -0.558", "H 3.119 1.786 0.983", "H 2.444 0.310 0.231", "H 3.490 1.399 -0.724", "H -0.017 0.751 -1.918", "H -0.504 2.446 -2.225", "H 1.040 1.824 -2.879", "H -0.914 2.628 0.554", "H 0.305 3.345 1.443", "H 1.398 -4.309 0.379", "H 1.993 -1.619 -1.813", "H 1.957 -3.887 -2.615", "H -0.046 -2.954 -1.651", "H 1.558 -2.309 1.204", "H 2.880 -3.621 0.185", "H 0.077 1.692 1.555", "H -1.078 -0.404 -0.081", "H -2.702 3.119 -0.817", "H -2.690 1.665 -0.270", "H -4.109 -1.020 2.128", "H -2.725 -1.676 1.807", "H -3.155 -0.603 0.123", "H -2.924 -0.417 -1.424"], "saddle 4": ["C -0.482 -0.494 -2.468", "Si -1.243 0.052 -0.860", "C -1.962 -1.227 0.286", "N -2.982 0.543 -1.614", "N -0.889 1.656 -0.314", "Si -1.710 2.685 0.802", "F -0.118 -2.554 3.399", "O 0.848 -0.460 -0.003", "P 1.357 -0.167 1.394", "O 1.852 1.323 1.527", "O 0.363 -0.397 2.516", "O 2.680 -1.013 1.651", "O 2.858 -0.071 -1.828", "O 2.820 2.378 -0.650", "O 2.118 -3.548 2.159", "H -1.250 -0.682 -3.233", "H 0.195 0.286 -2.851", "H 0.104 -1.413 -2.331", "H -2.480 -0.739 1.127", "H -2.708 -1.829 -0.259", "H -1.201 -1.901 0.695", "H -2.892 1.291 -2.310", "H -3.433 -0.248 -2.087", "H 0.100 1.887 -0.417", "H -1.265 2.517 2.211", "H -3.159 2.369 0.742", "H -1.499 4.110 0.437", "H 1.268 -3.384 2.623", "H 2.168 2.948 -1.088", "H -3.653 0.878 -0.914", "H 2.512 -0.128 -2.731", "H 2.098 -0.317 -1.244", "H 0.083 -1.604 3.006", "H 2.221 1.748 0.683", "H 2.881 1.565 -1.216", "H 2.514 -1.997 1.787", "H 1.883 -4.064 1.372"], "saddle 5": ["C -0.479 0.382 -2.052", "Si 0.409 -0.605 -0.730", "C 0.746 -2.431 -0.931", "N 2.200 -0.164 -1.835", "N 1.205 0.270 0.638", "Si 2.845 -0.021 1.234", "F -1.241 2.827 1.528", "O -1.039 -0.895 0.322", "P -2.457 -0.441 0.708", "O -3.553 -1.231 0.083", "O -2.636 1.085 0.343", "O -2.544 -0.561 2.284", "O -0.636 0.940 3.292", "O 0.890 2.774 0.384", "O -3.105 -2.539 -2.290", "H -0.331 1.462 -1.887", "H -1.559 0.186 -2.049", "H -0.093 0.146 -3.055", "H -0.166 -2.921 -1.307", "H 1.577 -2.674 -1.608", "H 0.963 -2.872 0.055", "H 2.413 0.837 -1.890", "H 2.038 -0.473 -2.798", "H 0.574 0.198 1.446", "H 2.868 0.369 2.660", "H 3.227 -1.446 1.087", "H 3.797 0.811 0.463", "H -2.144 -2.575 -2.406", "H 1.076 1.656 0.423", "H 3.063 -0.635 -1.547", "H -0.712 1.209 4.220", "H -0.825 1.750 2.755", "H -2.055 1.767 0.822", "H 0.790 3.040 -0.547", "H -0.049 2.879 0.854", "H -1.826 -0.037 2.764", "H -3.232 -2.065 -1.433"]}, "notes_on_the_results": {"doubts": ["For saddle 3: the surface is so flat that the vibrations don't confirm it as a saddle."]}, "run_times": ["search by a learned potential (OrbMol-v2) plus a model of solvation (37 atoms): 1,224 s on 32 vCPUs (AMD EPYC).", "convergence of saddles, with the descents to their ends, by B3LYP-D4 in C-PCM water, in PySCF, 8 runs (37 atoms): 1,051 to 3,315 s each on 16 vCPUs (AMD EPYC, Intel Xeon).", "relaxation of the lowest candidates by B3LYP-D4 in C-PCM water, in PySCF, 4 runs (37 atoms): 850 to 1,234 s each on 16 vCPUs (AMD EPYC, Intel Xeon).", "vibrations by B3LYP-D4 in C-PCM water, in PySCF, 9 runs (37 atoms): 1,241 to 3,318 s each on 32 vCPUs (AMD EPYC, Intel Xeon).", "def2-TZVPD single points in PySCF, in four functionals in SMD water, and in ωB97M-V also in C-PCM and a vacuum, 12 runs (37 atoms): 1,251 to 1,767 s each on 8 vCPUs (AMD EPYC, Intel Xeon).", "search by a learned potential (OrbMol-v2) plus a model of solvation, 4 runs (13 to 19 atoms): 31 to 689 s each on 16 vCPUs (AMD EPYC, Intel Xeon).", "relaxation of the lowest candidates by B3LYP-D4 in C-PCM water, in PySCF, 4 runs (2 to 18 atoms): 12 to 250 s each on 4 vCPUs (AMD EPYC, Intel Xeon).", "vibrations by B3LYP-D4 in C-PCM water, in PySCF, 3 runs (18 to 19 atoms): 185 to 307 s each on 16 vCPUs (AMD EPYC, Intel Xeon).", "relaxation of the lowest candidates by B3LYP-D4 in C-PCM water, in PySCF, 2 runs (19 atoms): 194 to 320 s each on 8 vCPUs (AMD EPYC, Intel Xeon).", "def2-TZVPD single points in PySCF, in four functionals in SMD water, and in ωB97M-V also in C-PCM and a vacuum, 6 runs (2 to 19 atoms): 11 to 429 s each on 4 vCPUs (AMD EPYC).", "search by a learned potential (OrbMol-v2) plus a model of solvation, 2 runs (2 to 7 atoms): 11 to 22 s each on 4 vCPUs (AMD EPYC).", "vibrations by B3LYP-D4 in C-PCM water, in PySCF, 3 runs (2 to 13 atoms): 7 to 137 s each on 4 vCPUs (AMD EPYC)."]}